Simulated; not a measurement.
{"formula": "HfS3", "space_group": "Cmcm", "property": "point defect", "of": {"defect": "P on S's site", "site": ["S", "8g", 0.2042, 0.9111, 0.25]}, "method": {"name": "HSE06 supercell at one k-point, with the atoms held where r²SCAN+rVV10 left them after a search in PBEsol, and corrected for its size", "program": "VASP 6.6.1, with our DFT code for the band gap and the permittivities, and pydefect 0.10.1 for the correction"}, "notes": ["Charges from +3 to −1 were calculated, in a supercell of 48 atoms whose images lie 10.1 Å apart. There, at one mean-value k-point, away from Γ, VASP relaxed 19 defect structures with PBEsol, and then, with r²SCAN+rVV10, the best at each charge that the defect held. A relaxation stops, often at its first step in the second functional, once it is predicted to gain under 4 meV more in the first or 8 meV in the second, and that gain is counted. One that runs out of steps may have up to 50 meV left. The size correction (after Kumagai and Oba) uses a static permittivity of 5.5 to 14.3 by axis. Of two sites it is on the one that is lowest at a charge of −1, by 0.77 eV in PBEsol. Its other charges were started only there, and on another site its levels may differ.", "Only the nearest neighbours are listed, so longer bonds may be left out.", "The remaining notes are on the crystal's structure and ground state.", "The gap in r²SCAN+rVV10 is typically 20 to 30% too narrow, by our tests."], "caution": "Some of these results are doubtful; see the notes after them.", "values": {"host_band_gap_eV": 1.79, "stable_charges": [3, 1, 0, -1], "transition_levels": [{"charges": "+3/+1", "above_valence_band_eV": 0.29, "below_conduction_band_eV": 1.5}, {"charges": "+1/0", "above_valence_band_eV": 0.78, "below_conduction_band_eV": 1.01}, {"charges": "0/-1", "above_valence_band_eV": 1.17, "below_conduction_band_eV": 0.62}]}, "structure": {"cell": {"a": 5.1, "b": 18.193, "c": 3.596}, "sites": [["Hf", "4c", 0, 0.1742, 0.25], ["S", "4c", 0, 0.7239, 0.25], ["S", "8g", 0.2042, 0.9111, 0.25]], "relaxed_in": "r²SCAN+rVV10", "starting_structure": "a calculated one from the Alexandria database"}, "ground_state": {"method": "r²SCAN+rVV10", "program": "our DFT code", "energy_above_hull_meV_per_atom": 8, "magnetic_order": "none"}, "notes_on_the_results": {"notes": ["VASP then ran HSE06 on five of the defect's structures and on the perfect cell, with the atoms held. Those are the states that were stable in r²SCAN or might become so, and the hybrid hasn't tested any other charge. The valence-band top is the perfect cell's highest level, moved by r²SCAN's step from its k-point to the true top, and the gap of 1.8 eV is HSE06's by our DFT code. These values leave out spin–orbit coupling, which hardly changes the ground state's gap.", "As the Fermi level rises through the gap, the defect's charge goes from +3 to +1, then 0, then −1. (+3/+1) lies 0.29 eV above the valence-band top and 1.50 eV below the conduction-band bottom. It takes more than one electron at once (negative U), and there the charge +2 lies 0.13 eV higher. (+1/0) lies 0.78 eV above the valence-band top and 1.01 eV below the conduction-band bottom. (0/−1) lies 1.17 eV above the valence-band top and 0.62 eV below the conduction-band bottom.", "Counting from the valence-band top, the study from r²SCAN+rVV10's energies, in the same gap, has (+3/+1) at 0.21 eV; (+1/0) at 0.67 eV; (0/−1) at 1.13 eV.", "At a charge of −1, it has 1 S at 2.16 Å and 2 Hf at 2.55 Å, where S had 1 S at 2.08 Å and 2 Hf at 2.59 Å. At a charge of 0, with one unpaired electron and 45% of the atoms' spin on one P, it has 1 S at 2.09 Å, where S had 1 S at 2.08 Å. At a charge of +1, it has 2 S at 2.10 to 2.17 Å, where S had 1 S at 2.08 Å, and lies 0.8 Å off the site, and one S atom has moved 0.8 Å towards the defect's site. At a charge of +3, it has 3 S at 2.08 to 2.21 Å, where S had 1 S at 2.08 Å, and lies 1.4 Å off the site, and 2 S atoms have moved 0.5 to 0.7 Å towards the defect's site.", "That near the valence-band top, and at so high a charge, (+3/+1) may not lie in the gap at all, given the error of the correction for the cell's size.", "The remaining notes are on the crystal's structure and ground state.", "The crystal lies 8 meV per atom above another structure of this formula, one from the Materials Project in space group P2_1/m."], "on_the_method": {"known_error": "Only two deep acceptors' levels were checked, which were 0.06 and 0.13 eV deeper than measured."}}, "run_times": {"this_property": ["Our DFT code, r²SCAN single point, 2 runs (8 atoms): 8 s (60 k-points) and 10 s (224 k-points) on 4 vCPUs (AMD EPYC).", "Our DFT code, r²SCAN single point with band energies, 2 runs (8 atoms, 60 k-points): 6 s (bands at 4 k-points) and 10 s (bands at 68 k-points) on 4 vCPUs (AMD EPYC).", "Our DFT code, HSE06 single point with band energies (8 atoms, 96 k-points, bands at 1 k-point): 47 s on 16 vCPUs (AMD EPYC).", "Our DFT code, r²SCAN single point with band energies (8 atoms, 140 k-points, bands at 4 k-points): 5 s on 4 vCPUs (AMD EPYC).", "Our DFT code, r²SCAN DFPT Γ-point phonons, permittivity and Born charges with their ground state (8 atoms, 140 k-points, 480-point k-mesh for the density and further k-points of its own for the field's response): 55 s on 16 vCPUs (AMD EPYC).", "pydefect, finite-size charge corrections, 25 runs: 2 to 3 s each on 4 vCPUs (AMD EPYC), summing to 59 s.", "Its runs, timed or not, include those on the perfect crystal, and the semilocal search for the defect's structures."]}}